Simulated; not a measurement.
{"formula": "C20H28NiS6", "space_group": "P-1", "property": "Bader charges", "method": {"name": "r²SCAN+rVV10, with Bader's analysis of the density", "program": "our DFT code", "known_error": "In our tests on over 100 crystals, our DFT code's and VASP's mean charges of an element differed by 0.01 e in the median, and by about 0.3 e at most, in perchlorates, where our DFT code's match a calculation with all the electrons."}, "notes": ["Sites are numbered by element in the order of the structure's list, and are given only where an element's atoms differ by 0.05 e or more.", "A Bader charge is not an oxidation state: in a salt it's usually smaller, and in an alloy it also counts how the atoms share the space.", "Our own script averages the atoms' charges, and gives any maximum of the density on a bond between two like atoms of a non-metal or metalloid to those atoms."], "caution": "The crystal's structure or ground state is in some doubt; see the notes after the results.", "values": {"mean_charges_e": {"Ni": 0.6, "C": -0.08, "H": 0.01, "S": 0.1}, "charges_of_unlike_sites_e": {"C1": 0.09, "C2": -0.02, "C3": -0.21, "C4": -0.03, "C5": -0.03, "C6": 0.09, "C7": 0.04, "C8": -0.19, "C9": -0.02, "C10": -0.47, "S1": -0.06, "S2": 0.27, "S3": 0.08}, "mean_basin_volumes_Å3": {"Ni": 13.4, "C": 9.3, "H": 6.7, "S": 25.2}}, "structure": {"cell": {"a": 5.555, "b": 8.234, "c": 12.189, "alpha": 96.82, "beta": 98.5, "gamma": 100.03}, "sites": [["Ni", "1a", 0, 0, 0], ["C", "2i", 0.0356, 0.5103, 0.2852], ["C", "2i", 0.0651, 0.3445, 0.6588], ["C", "2i", 0.1759, 0.6165, 0.7838], ["C", "2i", 0.2324, 0.576, 0.2178], ["C", "2i", 0.2851, 0.953, 0.6225], ["C", "2i", 0.3112, 0.7721, 0.6284], ["C", "2i", 0.3395, 0.7355, 0.7474], ["C", "2i", 0.4631, 0.1832, 0.1639], ["C", "2i", 0.4786, 0.272, 0.4304], ["C", "2i", 0.488, 0.2385, 0.0606], ["H", "2i", 0.0875, 0.7509, 0.3896], ["H", "2i", 0.1223, 0.449, 0.3511], ["H", "2i", 0.1652, 0.2869, 0.7226], ["H", "2i", 0.1309, 0.9825, 0.662], ["H", "2i", 0.1579, 0.6488, 0.1562], ["H", "2i", 0.1387, 0.6922, 0.5826], ["H", "2i", 0.1917, 0.3865, 0.6027], ["H", "2i", 0.2519, 0.9743, 0.5351], ["H", "2i", 0.3021, 0.4752, 0.1741], ["H", "2i", 0.3, 0.1935, 0.3909], ["H", "2i", 0.3889, 0.6591, 0.2734], ["H", "2i", 0.4537, 0.0397, 0.6655], ["H", "2i", 0.4645, 0.4019, 0.4272], ["H", "2i", 0.4875, 0.7461, 0.4817], ["S", "2i", 0.201, 0.0408, 0.1677], ["S", "2i", 0.2519, 0.6076, 0.9267], ["S", "2i", 0.2775, 0.164, 0.9426]], "relaxed_in": "r²SCAN+rVV10", "starting_structure": "a measured one from the Crystallography Open Database"}, "ground_state": {"method": "r²SCAN+rVV10", "program": "our DFT code", "energy_above_hull_meV_per_atom": 93, "magnetic_order": "none"}, "notes_on_the_results": {"notes": ["The remaining notes are on the crystal's structure and ground state.", "In our tests on crystals of molecules, so narrow a gap in r²SCAN+rVV10 was typically 40 to 50% narrower than HSE06's."]}, "run_times": {"this_property": ["Our DFT code, r²SCAN+rVV10 single point with Bader charges (55 atoms, 84 k-points): 35 s on 16 vCPUs (AMD EPYC)."]}}